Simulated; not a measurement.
{"material": "amorphous Al₂₉Hf₂₈La₂₇Y₁₆ oxide", "family": "amorphous high-κ oxides", "design": {"base": "Hf", "second": "La", "second_percent": 27, "third": "Al", "third_percent": 29, "fourth": "Y", "fourth_percent": 16, "nitrogen": 0}, "nominal_atomic_percent": {"Al": 10.98, "Hf": 10.61, "La": 10.23, "O": 62.12, "Y": 6.06}, "method": "One cell of this glass, which learned potentials quenched from the melt and DFT then relaxed. One cell's values scatter about the glass's. Springs kept the hot anions from pairing. So fast a quench leaves more disorder than a real glass has, and the composition may really crystallise or unmix. VASP then calculated the cells in r²SCAN+rVV10 at one k-point, without spin. A cell counts as relaxed if no force is over 0.15 eV/Å. A learned potential proposes how the ions follow a strain or a field, and directions in which it slides are pinned. That can leave one cell's modulus a fifth too high. The moduli are Voigt's averages, an upper bound. Neighbours are counted within 1.32 times the cation's usual distance to its three nearest anions, and their means are over the cations. The mean bond length averages each kind of bond's median. The formation energy is from the elements' crystals and molecules, whose runs had their own cutoff and k-meshes, with no correction. The electrons' responses are plain r²SCAN's. The spectrum is of independent electrons on a finer mesh, with the empty bands raised by HSE06's shift. Tauc's line is fitted where α is 30,000 to 200,000 per cm, and no gap is given where it ends well below the cells' lowest transitions. The index is at 633 nm, from ε∞ in a finite field, with that spectrum's dispersion.", "check_against_measurements": {"summary": "Against measurements on dense films and bulk glasses of oxides and oxynitrides, this method's mean error, and its root-mean-square error in a change, were: density 1% low and 5% (45 cases); Young's modulus 18% low and 21% (29 cases); index 1% high and 3% (34 cases); dielectric constant κ 3% low and 37% (76 cases); Tauc gap 13% low and 23% (31 cases, and 1 with no value). Over amorphous materials of all sorts, they were 1% high and 2% for 50 bond lengths, and 1% high and 13% for 53 coordination numbers. No formation energy or thermal conductivity was compared.", "properties": {"density": {"bar": "met", "least_change_taken_as_resolved": "12%"}, "Young's modulus": {"bar": "missed, with an error in a change of 21% (23% among films), against a bar of 11% and 64% for predicting no change", "least_change_taken_as_resolved": "26%"}, "refractive index": {"bar": "missed, with an error in a change of 4.1% among films, against a bar of 3.5% and 19% for predicting no change", "least_change_taken_as_resolved": "7%"}, "dielectric constant κ": {"bar": "missed, with an error in a change of 37% (45% among films), against a bar of 15% and 90% for predicting no change", "least_change_taken_as_resolved": "57%"}, "Tauc gap": {"bar": "missed, with an error in a change of 23%, against a bar of 9% and 39% for predicting no change", "least_change_taken_as_resolved": "26%"}, "mean bond length": {"bar": "missed, with an error in a change of 2.7% among films, against a bar of 2% and 22% for predicting no change", "least_change_taken_as_resolved": "4%"}, "mean coordination number": {"bar": "missed, with an error in a change of 13% (15% among films), against a bar of 10% and 69% for predicting no change", "least_change_taken_as_resolved": "17%"}}}, "atoms_in_the_cell": {"Al": 11, "Hf": 11, "La": 11, "O": 64, "Y": 6}, "density_g_per_cm3": 6.257, "youngs_modulus_gpa": 120.044, "mean_coordination": 6.0, "mean_bond_length_angstrom": 2.178, "formation_energy_ev_per_atom": -3.648, "static_dielectric_constant": 15.434, "refractive_index": 1.948, "tauc_gap_ev": 5.7, "bulk_modulus_gpa": 116.08, "shear_modulus_gpa": 45.209, "electronic_dielectric_constant": 3.7, "hse06_gap_between_levels_at_gamma_ev": 5.403, "failures": [], "structure_from_the_learned_potential": {"cubic_cell_side_angstrom": 11.235, "positions_angstrom": {"Al": [[10.362, 9.726, 0.209], [4.85, 2.905, 8.361], [10.772, 8.841, 5.348], [8.753, 1.011, 1.38], [3.64, 4.18, 10.509], [11.176, 10.66, 2.928], [4.406, 11.196, 3.306], [6.398, 10.344, 1.135], [10.482, 0.941, 9.629], [8.389, 3.014, 10.913], [1.748, 7.159, 5.777]], "Hf": [[2.062, 1.207, 4.726], [10.724, 0.555, 6.699], [2.423, 1.499, 9.216], [5.027, 8.181, 5.048], [10.398, 2.668, 4.152], [6.594, 5.255, 9.546], [6.098, 5.275, 4.192], [2.484, 8.386, 3.044], [3.867, 6.983, 8.524], [0.153, 4.085, 9.808], [1.904, 7.197, 0.045]], "La": [[3.884, 10.085, 10.687], [2.69, 4.659, 3.143], [1.364, 1.808, 1.336], [8.299, 8.18, 2.81], [5.299, 6.626, 1.143], [7.874, 0.076, 4.407], [7.301, 0.521, 8.815], [1.791, 4.075, 6.842], [7.977, 7.791, 6.875], [5.208, 2.461, 1.374], [8.484, 3.647, 6.98]], "O": [[7.063, 6.149, 2.766], [7.38, 9.632, 8.212], [3.304, 5.992, 10.444], [1.46, 9.935, 2.506], [7.677, 5.611, 7.91], [0.496, 5.947, 10.416], [0.723, 7.924, 4.251], [6.822, 9.164, 4.837], [6.41, 10.562, 10.622], [4.939, 11.203, 1.524], [10.447, 11.074, 1.349], [9.679, 4.2, 10.937], [2.622, 6.28, 7.144], [2.941, 3.585, 0.899], [6.7, 3.758, 5.351], [1.443, 5.568, 5.001], [10.292, 10.443, 9.853], [9.175, 1.696, 2.94], [6.379, 8.604, 1.156], [0.396, 2.099, 10.358], [0.752, 0.606, 8.331], [3.112, 1.204, 2.926], [4.789, 4.698, 8.57], [9.85, 6.676, 2.132], [2.155, 3.712, 9.414], [6.173, 6.638, 5.656], [2.478, 0.568, 11.004], [2.551, 8.286, 9.37], [0.35, 8.511, 11.084], [5.344, 4.544, 11.227], [7.543, 6.304, 10.978], [6.085, 2.05, 7.422], [9.488, 1.364, 8.206], [9.987, 9.897, 6.696], [4.317, 9.423, 3.427], [3.401, 2.384, 7.471], [10.836, 4.141, 7.984], [3.468, 11.087, 8.615], [7.399, 3.344, 9.51], [7.486, 2.389, 1.05], [4.949, 3.886, 3.252], [3.73, 0.178, 5.301], [3.349, 8.337, 0.984], [5.639, 7.232, 9.524], [0.508, 2.225, 5.762], [10.02, 9.898, 3.971], [4.517, 8.41, 7.103], [5.807, 0.967, 3.864], [9.113, 1.354, 10.827], [9.252, 1.501, 5.605], [9.66, 4.322, 4.958], [7.784, 10.882, 2.012], [0.766, 8.286, 6.76], [0.464, 1.032, 3.436], [2.948, 8.312, 5.136], [4.331, 2.401, 9.984], [1.794, 6.639, 2.025], [4.414, 6.613, 3.646], [0.418, 3.752, 2.97], [9.369, 7.678, 9.116], [9.539, 7.489, 5.148], [1.115, 10.881, 5.726], [8.984, 8.725, 0.522], [2.94, 3.045, 4.964]], "Y": [[9.715, 6.536, 0.009], [7.422, 8.514, 10.144], [5.017, 2.31, 5.39], [10.758, 5.962, 3.899], [11.142, 8.718, 8.737], [2.841, 9.984, 6.836]]}}, "structure_relaxed_by_dft": {"cubic_cell_side_angstrom": 11.236, "positions_angstrom": {"Al": [[10.37, 9.728, 0.211], [4.833, 2.911, 8.35], [10.779, 8.843, 5.346], [8.757, 1.007, 1.365], [3.626, 4.181, 10.505], [11.183, 10.66, 2.929], [4.396, 11.194, 3.321], [6.399, 10.347, 1.138], [10.479, 0.936, 9.623], [8.373, 3.012, 10.91], [1.755, 7.164, 5.778]], "Hf": [[2.067, 1.209, 4.743], [10.725, 0.547, 6.703], [2.409, 1.497, 9.227], [5.034, 8.185, 5.057], [10.396, 2.658, 4.156], [6.593, 5.261, 9.533], [6.096, 5.287, 4.185], [2.488, 8.385, 3.042], [3.876, 6.97, 8.528], [0.147, 4.083, 9.825], [1.906, 7.206, 0.037]], "La": [[3.88, 10.085, 10.698], [2.692, 4.656, 3.136], [1.338, 1.81, 1.354], [8.314, 8.181, 2.812], [5.307, 6.618, 1.134], [7.872, 0.078, 4.388], [7.283, 0.524, 8.808], [1.767, 4.082, 6.841], [7.986, 7.806, 6.865], [5.179, 2.442, 1.362], [8.488, 3.649, 6.99]], "O": [[7.077, 6.159, 2.766], [7.385, 9.64, 8.215], [3.306, 5.989, 10.44], [1.469, 9.944, 2.506], [7.68, 5.623, 7.904], [0.503, 5.922, 10.484], [0.732, 7.932, 4.25], [6.833, 9.173, 4.849], [6.408, 10.579, 10.627], [4.939, 11.198, 1.539], [10.455, 11.082, 1.349], [9.674, 4.185, 10.952], [2.626, 6.288, 7.141], [2.925, 3.591, 0.894], [6.697, 3.777, 5.36], [1.448, 5.58, 5.003], [10.256, 10.446, 9.861], [9.192, 1.726, 2.901], [6.385, 8.606, 1.146], [0.403, 2.09, 10.347], [0.734, 0.573, 8.351], [3.11, 1.211, 2.939], [4.783, 4.708, 8.543], [9.859, 6.672, 2.138], [2.144, 3.727, 9.408], [6.181, 6.645, 5.654], [2.509, 0.604, 11.029], [2.569, 8.281, 9.382], [0.365, 8.529, 11.071], [5.339, 4.548, 11.206], [7.54, 6.296, 10.976], [6.073, 2.049, 7.416], [9.486, 1.372, 8.201], [9.993, 9.883, 6.701], [4.32, 9.425, 3.44], [3.379, 2.375, 7.474], [10.831, 4.148, 7.994], [3.451, 11.092, 8.625], [7.403, 3.353, 9.494], [7.456, 2.362, 1.028], [4.958, 3.891, 3.221], [3.738, 0.175, 5.301], [3.361, 8.334, 0.99], [5.648, 7.237, 9.521], [0.505, 2.21, 5.782], [10.028, 9.902, 3.976], [4.524, 8.413, 7.106], [5.805, 0.962, 3.866], [9.124, 1.364, 10.826], [9.255, 1.484, 5.591], [9.673, 4.316, 4.972], [7.796, 10.874, 2.007], [0.764, 8.279, 6.76], [0.456, 1.022, 3.462], [2.955, 8.308, 5.136], [4.322, 2.421, 9.977], [1.805, 6.639, 2.026], [4.426, 6.609, 3.642], [0.436, 3.725, 2.978], [9.369, 7.678, 9.123], [9.546, 7.491, 5.138], [1.119, 10.872, 5.732], [9.001, 8.718, 0.529], [2.94, 3.056, 4.972]], "Y": [[9.71, 6.525, 0.018], [7.436, 8.52, 10.146], [5.024, 2.322, 5.381], [10.763, 5.951, 3.899], [11.127, 8.741, 8.725], [2.846, 9.971, 6.849]]}}, "run_times": ["melt and quench on the learned potential PET-MAD-S 1.6 (with VASP's single points, to correct its pressure), 6 runs (98 to 103 atoms): 7,293 to 8,523 s each on 4 vCPUs (AMD EPYC).", "r²SCAN+rVV10 relaxation in VASP, 6 runs (98 to 103 atoms): 400 to 945 s each on 16 vCPUs (AMD EPYC, Intel Xeon).", "r²SCAN response to a field in VASP, 4 runs (100 to 103 atoms): 1,163 to 4,475 s each on 16 vCPUs (AMD EPYC, Intel Xeon).", "r²SCAN+rVV10 force constants in VASP, 4 runs (100 to 103 atoms): 580 to 1,592 s each on 16 vCPUs (AMD EPYC).", "r²SCAN+rVV10 elastic constants in VASP, 6 runs (98 to 103 atoms): 1,276 to 3,318 s each on 16 vCPUs (AMD EPYC, Intel Xeon).", "HSE06 levels in VASP, 4 runs (100 to 103 atoms): 330 to 395 s each on 16 vCPUs (AMD EPYC, Intel Xeon).", "r²SCAN optical spectrum in VASP, 4 runs (100 to 103 atoms): 785 to 1,148 s each on 16 vCPUs (AMD EPYC, Intel Xeon)."]}